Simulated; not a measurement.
{"formula": "CaAgTeBr", "space_group": "R-3m", "property": "effective masses", "method": {"name": "r²SCAN+rVV10 without spin–orbit coupling or phonons, as the bare bands' conductivity masses, averaged over each edge's carriers at 300 K", "program": "The DFT code and BoltzTraP2 26.3.1", "known_error": "In our tests against HSE06 with spin–orbit coupling, r²SCAN's mean masses were 8% off for the electrons of 12 semiconductors and 13% off for the holes of nine, which were mostly too light."}, "notes": ["A carrier's mass is the harmonic mean over directions.", "The distance to the next band is the least at one k-point, among the states within 0.1 eV of the edge.", "Spin–orbit coupling on its heavy atoms can change the masses markedly.", "Spin–orbit coupling splits a degenerate valence top, and can make the holes' density-of-states mass lighter.", "Values are capped at 50 mₑ. A heavier mass is only rough, and the interpolation's noise can make it far too light.", "The remaining notes are on the crystal's structure and ground state.", "r²SCAN+rVV10 puts Cu's and Ag's filled d levels too high, so such a compound's gap is typically 0.6 to 1.1 eV too narrow, and can close.", "With spin–orbit coupling a gap in r²SCAN+rVV10 is usually too narrow, so it needn't be nearer the real one than the gap without."], "structure": {"cell": {"a": 4.47, "c": 40.313}, "sites": [["Ag", "6c", 0, 0, 0.1862], ["Ca", "6c", 0, 0, 0.4043], ["Te", "6c", 0, 0, 0.1158], ["Br", "6c", 0, 0, 0.2973]], "relaxed_in": "r²SCAN+rVV10", "starting_structure": "a calculated one from the Alexandria database"}, "values": {"electron_mass_mₑ": 0.32, "electron_masses_by_direction_mₑ": {"in the ab plane": 0.33, "along c": 0.29}, "electron_density_of_states_mass_mₑ": 0.3, "effective_density_of_conduction_states_at_300_K_per_cm3": 4.1e+18, "conduction_bottom_at": "Γ", "distance_to_the_next_conduction_band_eV": 0.73, "hole_mass_mₑ": 1.3, "hole_masses_by_direction_mₑ": {"in the ab plane": 0.85, "along c": "over 50"}, "hole_density_of_states_mass_mₑ": 2.6, "effective_density_of_valence_states_at_300_K_per_cm3": 1e+20, "valence_top_at": "Γ", "distance_to_the_next_valence_band_eV": 0.0}, "ground_state": {"method": "r²SCAN+rVV10", "program": "dft", "energy_above_hull_meV_per_atom": 30, "magnetic_order": "none"}, "notes_on_the_results": {"notes": ["Holes, whose edge lies at Γ: 0.85 mₑ in the ab plane and 54 along c, with a harmonic mean of 1.26. Their density-of-states mass, with all bands and valleys, is 2.59 mₑ. Two bands meet at the edge, to within 5 meV."]}, "run_times": {"this_property": ["r²SCAN+rVV10 single point with band energies (8 atoms, 49 k-points, bands at 30 k-points): 10 s on 4 vCPUs (Intel Xeon).", "r²SCAN+rVV10 single point with band energies, 5 runs (8 atoms, 49 k-points): from 4 s (bands at 130 k-points) to 10 s (bands at 320 k-points) on 16 vCPUs, summing to 34 s.", "BoltzTraP2, band interpolation and Boltzmann transport (8 atoms, 5 bands, 374 irreducible k-points): 9 s on 4 vCPUs (AMD EPYC).", "Together these used 10 vCPU-minutes."]}}